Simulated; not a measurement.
{"formula": "Sn2P2Se6", "space_group": "P2_1/c", "property": "the gap in a hybrid whose exact exchange follows the crystal's screening at every distance", "method": {"name": "a range-separated dielectric-dependent hybrid, starting from the crystal as relaxed in r²SCAN+rVV10", "program": "dft", "run_in": "DD-RSH-CAM with spin–orbit coupling", "in_general": "DD-RSH-CAM (Chen et al., 2018, Phys. Rev. Materials 2, 073803) has full exact exchange at short range, and at long range a share 1/ε∞, by r²SCAN. Elements beyond Ni bring spin–orbit coupling, except beside some lanthanides. Zero-point motion is omitted. On 37 semiconductors without O or Cu, at measured cells, its mean error was 0.16 eV, and plain HSE06's 0.22. Many oxides' gaps are 0.5 to 1 eV too wide. The DFT code gives the permittivity, the screening and the levels. Our own scripts fit the range, and find the band edges, taking levels between the k-mesh's points from a like hybrid of shorter range."}, "structure": {"cell": {"a": 6.852, "b": 7.673, "c": 11.909, "beta": 124.36}, "sites": [["Sn", "4e", 0.2482, 0.128, 0.2891], ["P", "4e", 0.1224, 0.6062, 0.0673], ["Se", "4e", 0.1048, 0.1881, 0.9412], ["Se", "4e", 0.2912, 0.6985, 0.9646], ["Se", "4e", 0.3783, 0.0065, 0.7669]], "relaxed_in": "r²SCAN+rVV10", "starting_structure": "a measured one from the Crystallography Open Database"}, "values": {"band_gap_by_DD-RSH-CAM_in_eV": 1.7, "excess_of_the_least_direct_gap_over_the_band_gap_by_DD-RSH-CAM_in_eV": 0.17, "electronic_permittivity_by_r²SCAN": 9.98, "inverse_range_of_the_screening_in_Å⁻¹": 1.2}, "notes_on_the_results": {"notes": ["The DFT code calculated the crystal as relaxed in r²SCAN+rVV10, with no atom moved, and made its orbitals self-consistent in the dielectric-dependent hybrid DD-RSH-CAM. Here its share of exact exchange falls from 100% at short range to 10.0% at long range, and the rest is PBE's. The share is half way down when two electrons are 0.40 Å apart.", "The share at long range is the inverse of the electronic permittivity, which by perturbation theory in r²SCAN is 9.98, the mean of the principal values 9.42, 9.94 and 10.56.", "The inverse range, μ = 1.20 Å⁻¹, is fitted to the screening, as calculated at 1178 wavevectors in the random-phase approximation on r²SCAN's bands.", "Band gap in DD-RSH-CAM, with spin–orbit coupling: 1.70 eV, indirect, from a point near k = (0, 0.3, 0) to a point near k = (0.42, 0, −0.75). The least direct gap is 1.87 eV, at a point near k = (0.43, 0.02, −0.7). Without the coupling the band gap is 1.73 eV. The change that the coupling makes was found on a coarser k-mesh. Here k is in the reciprocal axes of the conventional cell."]}, "run_times": {"this_calculation": ["r²SCAN DFPT permittivity and Born charges with their ground state (20 atoms, 36 k-points, further k-points of its own for the field's response): 3.1 min on 16 vCPUs (AMD EPYC).", "RPA@r²SCAN dielectric matrix at one q-point with its ground state (20 atoms, 2 k-points, 2,156 empty bands, 100 eV screening cutoff): 2.0 min on 16 vCPUs (AMD EPYC).", "DD-RSH-CAM single point (20 atoms, 36 k-points): 2.5 min on 32 vCPUs (AMD EPYC).", "DD-RSH-CAM single point (20 atoms, 8 k-points): 79 s on 16 vCPUs (Intel Xeon).", "DD-RSH-CAM's screened stand-in single point with band energies (20 atoms, 36 k-points, bands at 12 k-points): 4.7 min on 32 vCPUs (AMD EPYC).", "DD-RSH-CAM's screened stand-in single point with band energies (20 atoms, 8 k-points, bands at 10 k-points): 3.9 min on 16 vCPUs (AMD EPYC).", "r²SCAN+SOC single point with band energies (20 atoms, 12 k-points, with a search for the band edges over many further k-points): 28 s on 16 vCPUs (Intel Xeon).", "DD-RSH-CAM+SOC single point (20 atoms, 8 k-points): 12 min on 32 vCPUs (AMD EPYC).", "DD-RSH-CAM's screened stand-in+SOC single point with band energies (20 atoms, 8 k-points, bands at 4 k-points): 15 min on 32 vCPUs (AMD EPYC).", "Together these used 21 vCPU-hours."]}}